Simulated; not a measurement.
{"series": "Ions by the loss of iPr from Zn(iPr)X, in the gas", "what_changes": "the ligand X", "about": "These values are gathered from the members' own records, and the series may have further members that aren't given here. A pair of members is compared in the methods that have both. The methods disagree on it if two put it in opposite orders, each by more than any stated margin, and it's otherwise too close to tell if one is within that margin. Signs are counted likewise. A percentage is null where the mean size is within the margin. Agreement between methods doesn't show that they're right.", "quantities": [{"quantity": "the threshold at 0 K of dissociative attachment, with the electron on what is lost, in eV", "methods_and_checks": ["A threshold is the least energy that an electron has to bring for the parts at rest, with no barrier or resonance calculated, and a negative one means that the step gives out energy. Single points in PySCF, in a triple-zeta basis with diffuse functions (quadruple zeta for CCSD(T)), on ωB97X-D3(BJ) structures, with a shared spin–orbit shift and, unless the value is vertical, zero-point energy. A member may never have been made. Each ion has the lowest form that any start reached. Other isomers weren't searched for, and may lie lower. Thresholds of attachment aren't checked against measurements."], "members": [{"member": "e⁻ + ZnH(iPr) → ZnH + iPr⁻ (X = H)", "ωB97M-V": 2.93, "PBE0-D3(BJ)": 2.89, "r²SCAN-D4": 2.81, "B2GP-PLYP-D3(BJ)": 2.97, "CCSD(T)": 3.08}, {"member": "e⁻ + ZnMe(iPr) → ZnMe + iPr⁻ (X = Me)", "ωB97M-V": 2.94, "PBE0-D3(BJ)": 2.9, "r²SCAN-D4": 2.83, "B2GP-PLYP-D3(BJ)": 2.96, "CCSD(T)": 3.07}, {"member": "e⁻ + ZnEt(iPr) → ZnEt + iPr⁻ (X = Et)", "ωB97M-V": 2.88, "PBE0-D3(BJ)": 2.83, "r²SCAN-D4": 2.75, "B2GP-PLYP-D3(BJ)": 2.89, "CCSD(T)": 2.99}, {"member": "e⁻ + Zn(iPr)2 → Zn(iPr) + iPr⁻ (X = iPr, isopropyl)", "ωB97M-V": 2.81, "PBE0-D3(BJ)": 2.76, "r²SCAN-D4": 2.67, "B2GP-PLYP-D3(BJ)": 2.82, "CCSD(T)": 2.92}], "agreement": {"margin": 0.05, "all methods": {"on_each_member's_sign": {"agree": 4, "disagree": 0}, "on_each_pair's_order": {"agree": 4, "disagree": 0, "too_close_to_tell": 2}}, "PBE0-D3(BJ) against ωB97M-V": {"on_each_member's_sign": {"agree": 4, "disagree": 0}, "on_each_pair's_order": {"agree": 4, "disagree": 0, "too_close_to_tell": 2}, "mean_difference": -0.045, "mean_absolute_difference_as_percent_of_the_mean_size": 1.6, "mean_absolute_difference_in_changes_between_members_as_percent_of_their_mean_size": 9.1}, "r²SCAN-D4 against ωB97M-V": {"on_each_member's_sign": {"agree": 4, "disagree": 0}, "on_each_pair's_order": {"agree": 4, "disagree": 0, "too_close_to_tell": 2}, "mean_difference": -0.125, "mean_absolute_difference_as_percent_of_the_mean_size": 4.3, "mean_absolute_difference_in_changes_between_members_as_percent_of_their_mean_size": 22.7}, "B2GP-PLYP-D3(BJ) against ωB97M-V": {"on_each_member's_sign": {"agree": 4, "disagree": 0}, "on_each_pair's_order": {"agree": 4, "disagree": 0, "too_close_to_tell": 2}, "mean_difference": 0.02, "mean_absolute_difference_as_percent_of_the_mean_size": 0.7, "mean_absolute_difference_in_changes_between_members_as_percent_of_their_mean_size": 22.7}, "CCSD(T) against ωB97M-V": {"on_each_member's_sign": {"agree": 4, "disagree": 0}, "on_each_pair's_order": {"agree": 4, "disagree": 0, "too_close_to_tell": 2}, "mean_difference": 0.125, "mean_absolute_difference_as_percent_of_the_mean_size": 4.3, "mean_absolute_difference_in_changes_between_members_as_percent_of_their_mean_size": 31.8}}}, {"quantity": "the threshold at 0 K of dissociative ionisation, in eV", "methods_and_checks": ["A threshold is the least energy that an electron has to bring for the parts at rest, with no barrier or resonance calculated, and a negative one means that the step gives out energy. Single points in PySCF, in a triple-zeta basis with diffuse functions (quadruple zeta for CCSD(T)), on ωB97X-D3(BJ) structures, with a shared spin–orbit shift and, unless the value is vertical, zero-point energy. A member may never have been made. Each ion has the lowest form that any start reached. Other isomers weren't searched for, and may lie lower. The check that follows covers only the members that are marked as within it. On 16 measured thresholds of dissociative ionisation (of halomethanes, three hydrides and three carbonyls), ωB97M-V is off by a mean of 0.25 eV (2.1%), which passes the limit of 3% that was set beforehand, as do its trends."], "members": [{"member": "e⁻ + ZnH(iPr) → ZnH⁺ + iPr + 2 e⁻ (X = H)", "ωB97M-V": 10.46, "PBE0-D3(BJ)": 10.41, "r²SCAN-D4": 10.49, "B2GP-PLYP-D3(BJ)": 10.49, "CCSD(T)": 10.67}, {"member": "e⁻ + ZnMe(iPr) → ZnMe⁺ + iPr + 2 e⁻ (X = Me)", "ωB97M-V": 9.9, "PBE0-D3(BJ)": 9.8, "r²SCAN-D4": 9.85, "B2GP-PLYP-D3(BJ)": 9.84, "CCSD(T)": 10.08}, {"member": "e⁻ + ZnEt(iPr) → ZnEt⁺ + iPr + 2 e⁻ (X = Et)", "ωB97M-V": 9.56, "PBE0-D3(BJ)": 9.41, "r²SCAN-D4": 9.42, "B2GP-PLYP-D3(BJ)": 9.47, "CCSD(T)": 9.72}, {"member": "e⁻ + Zn(iPr)2 → Zn(iPr)⁺ + iPr + 2 e⁻ (X = iPr, isopropyl)", "ωB97M-V": 9.28, "PBE0-D3(BJ)": 9.1, "r²SCAN-D4": 9.08, "B2GP-PLYP-D3(BJ)": 9.17, "CCSD(T)": 9.45}], "agreement": {"margin": 0.05, "all methods": {"on_each_member's_sign": {"agree": 4, "disagree": 0}, "on_each_pair's_order": {"agree": 6, "disagree": 0}}, "PBE0-D3(BJ) against ωB97M-V": {"on_each_member's_sign": {"agree": 4, "disagree": 0}, "on_each_pair's_order": {"agree": 6, "disagree": 0}, "mean_difference": -0.12, "mean_absolute_difference_as_percent_of_the_mean_size": 1.2, "mean_absolute_difference_in_changes_between_members_as_percent_of_their_mean_size": 11.3}, "r²SCAN-D4 against ωB97M-V": {"on_each_member's_sign": {"agree": 4, "disagree": 0}, "on_each_pair's_order": {"agree": 6, "disagree": 0}, "mean_difference": -0.09, "mean_absolute_difference_as_percent_of_the_mean_size": 1.1, "mean_absolute_difference_in_changes_between_members_as_percent_of_their_mean_size": 20.1}, "B2GP-PLYP-D3(BJ) against ωB97M-V": {"on_each_member's_sign": {"agree": 4, "disagree": 0}, "on_each_pair's_order": {"agree": 6, "disagree": 0}, "mean_difference": -0.0575, "mean_absolute_difference_as_percent_of_the_mean_size": 0.7, "mean_absolute_difference_in_changes_between_members_as_percent_of_their_mean_size": 11.6}, "CCSD(T) against ωB97M-V": {"on_each_member's_sign": {"agree": 4, "disagree": 0}, "on_each_pair's_order": {"agree": 6, "disagree": 0}, "mean_difference": 0.18, "mean_absolute_difference_as_percent_of_the_mean_size": 1.8, "mean_absolute_difference_in_changes_between_members_as_percent_of_their_mean_size": 4.1}}}, {"quantity": "the threshold at 0 K of dissociative attachment, with the electron on what remains, in eV", "methods_and_checks": ["A threshold is the least energy that an electron has to bring for the parts at rest, with no barrier or resonance calculated, and a negative one means that the step gives out energy. Single points in PySCF, in a triple-zeta basis with diffuse functions (quadruple zeta for CCSD(T)), on ωB97X-D3(BJ) structures, with a shared spin–orbit shift and, unless the value is vertical, zero-point energy. A member may never have been made. Each ion has the lowest form that any start reached. Other isomers weren't searched for, and may lie lower. Thresholds of attachment aren't checked against measurements."], "members": [{"member": "e⁻ + ZnH(iPr) → ZnH⁻ + iPr (X = H)", "ωB97M-V": 1.81, "PBE0-D3(BJ)": 1.72, "r²SCAN-D4": 1.65, "B2GP-PLYP-D3(BJ)": 1.9, "CCSD(T)": 2.0}, {"member": "e⁻ + ZnMe(iPr) → ZnMe⁻ + iPr (X = Me)", "ωB97M-V": 1.84, "PBE0-D3(BJ)": 1.75, "r²SCAN-D4": 1.68, "B2GP-PLYP-D3(BJ)": 1.84, "CCSD(T)": 1.99}, {"member": "e⁻ + ZnEt(iPr) → ZnEt⁻ + iPr (X = Et)", "ωB97M-V": 1.81, "PBE0-D3(BJ)": 1.72, "r²SCAN-D4": 1.65, "B2GP-PLYP-D3(BJ)": 1.82, "CCSD(T)": 1.94}, {"member": "e⁻ + Zn(iPr)2 → Zn(iPr)⁻ + iPr (X = iPr, isopropyl)", "ωB97M-V": 1.72, "PBE0-D3(BJ)": 1.63, "r²SCAN-D4": 1.55, "B2GP-PLYP-D3(BJ)": 1.72, "CCSD(T)": 1.85}], "agreement": {"margin": 0.05, "all methods": {"on_each_member's_sign": {"agree": 4, "disagree": 0}, "on_each_pair's_order": {"agree": 3, "disagree": 0, "too_close_to_tell": 3}}, "PBE0-D3(BJ) against ωB97M-V": {"on_each_member's_sign": {"agree": 4, "disagree": 0}, "on_each_pair's_order": {"agree": 3, "disagree": 0, "too_close_to_tell": 3}, "mean_difference": -0.09, "mean_absolute_difference_as_percent_of_the_mean_size": 5.0, "mean_absolute_difference_in_changes_between_members_as_percent_of_their_mean_size": 0.0}, "r²SCAN-D4 against ωB97M-V": {"on_each_member's_sign": {"agree": 4, "disagree": 0}, "on_each_pair's_order": {"agree": 3, "disagree": 0, "too_close_to_tell": 3}, "mean_difference": -0.163, "mean_absolute_difference_as_percent_of_the_mean_size": 9.1, "mean_absolute_difference_in_changes_between_members_as_percent_of_their_mean_size": 8.3}, "B2GP-PLYP-D3(BJ) against ωB97M-V": {"on_each_member's_sign": {"agree": 4, "disagree": 0}, "on_each_pair's_order": {"agree": 3, "disagree": 0, "too_close_to_tell": 3}, "mean_difference": 0.025, "mean_absolute_difference_as_percent_of_the_mean_size": 1.4, "mean_absolute_difference_in_changes_between_members_as_percent_of_their_mean_size": 77.8}, "CCSD(T) against ωB97M-V": {"on_each_member's_sign": {"agree": 4, "disagree": 0}, "on_each_pair's_order": {"agree": 3, "disagree": 0, "too_close_to_tell": 3}, "mean_difference": 0.15, "mean_absolute_difference_as_percent_of_the_mean_size": 8.4, "mean_absolute_difference_in_changes_between_members_as_percent_of_their_mean_size": 55.6}}}]}